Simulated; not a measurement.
{"material": "amorphous Al₀.₆Hf₀.₄O₁.₄₆N₀.₁₆ on GaN", "family": "amorphous insulators on GaN and silicon carbide", "design": {"channel": "GaN", "host": "Al", "guest": "Hf", "share": 0.4, "nitrogen": 0.1}, "what": "one periodic stack of amorphous Al₀.₆Hf₀.₄O₁.₄₆N₀.₁₆ and GaN(0001), with two interfaces", "formula": "Al27Ga120Hf18H18N127O75", "method": "Quenched from the melt with the learned potential PET-MAD, and partly relaxed in r²SCAN with the channel's inner planes held. The barriers use this stack's line-up, HSE06 edges for the channel, and dielectric-dependent PBE0 edges for the vibrating glass. The channel is two mirrored halves, whose backs are capped with hydrogen and face each other across a gap.", "check_against_measurements": {"summary": "Barriers for holes were compared with 18 photoemission values from three groups, mostly of simple oxides on GaN. A change of insulator within one group's values was 0.63 eV off, against 1.03 eV for predicting no change, but among the metal oxides alone it was hardly better than predicting no change. Barriers for electrons failed the same check (1.6 eV off, no better than no change), and oxynitrides, the interface's own dipole and the other properties are unchecked.", "properties": {"barrier for holes": {"bar": "missed, with an error in a change of 0.63 eV, where 0.5 was allowed and predicting no change gives 1.03", "least_change_taken_as_resolved": "0.65 eV"}}, "failed": {"barrier for electrons": "an error in a change of 1.63 eV, against a bar of 0.50 and 1.60 for predicting no change"}}, "known_limit": "Against 12 measured cases on GaN and SiC, ten of this method's conduction edges were within about 0.8 eV, as often high as low. MgO's was about 3 eV too low, and that of an oxide of Al and Ti 1.5 eV too high. So a change in the barrier for electrons between insulators was no better than predicting none.", "caveats": ["By our own rule, a cell is partly crystallised if its cations' strongest Bragg peak is over half a perfect crystal's. Glassy ones have 0.15 to 0.4 of it, and some lie between.", "The hybrid's gaps of these glasses can miss those of real films by about 2 eV either way. Silica's is 9.9 eV against a measured 8.9 (Afanas'ev and Stesmans, 2000), and MgO's barriers on GaN are 2.3 eV for holes and 0.1 for electrons, against a measured 1.2 and 2.8 (Supardan and colleagues, 2019)."], "against_photoemission": "This very pair wasn't compared. In the check's Al₂O₃ on GaN, the insulator's conduction edge over the channel's valence edge is 0.13 eV above the median of 3 series of measurements (whose values span 0.8 eV), and the barrier for holes is within 0.1 eV of the median of 2 series of measurements (whose values span 0.8 eV). In the check's Al₀.₆₄Ti₀.₃₆O₁.₆₈ on GaN, the insulator's conduction edge over the channel's valence edge is 1.55 eV above one group's measured value, and the barrier for holes is 0.66 eV above one group's measured value. Nitrogen moves the valence edge, and this design may miss by another amount.", "quench_ps": 13.8, "partly_crystallised": false, "strongest_bragg_peak_of_the_cations": 0.33, "barriers_ev": {"electrons": 2.688, "holes": 0.276}, "r2scan_gap_at_one_k_point_ev": 1.468, "largest_force_left_ev_angstrom": 0.123, "structure_from_learned_potential": {"lattice_angstrom": [[9.567, 5.524, 0.0], [-9.567, 5.524, 0.0], [0.0, 0.0, 45.881]], "sites_fractional": [["Ga", 0.9986, 0.5013, 0.6109], ["Ga", 0.1623, 0.8306, 0.6113], ["Ga", 0.9939, 0.0008, 0.6116], ["Ga", 0.1639, 0.336, 0.611], ["Ga", 0.3272, 0.6684, 0.61], ["Ga", 0.3326, 0.1722, 0.6123], ["Ga", 0.4979, 0.5045, 0.6098], ["Ga", 0.6635, 0.8341, 0.6102], ["Ga", 0.4974, 0.0069, 0.6116], ["Ga", 0.6666, 0.3372, 0.6087], ["Ga", 0.8294, 0.6683, 0.6104], ["Ga", 0.8355, 0.1725, 0.6126], ["N", 0.161, 0.6665, 0.5961], ["N", 0.3287, 0.0028, 0.5988], ["N", 0.1641, 0.1663, 0.5985], ["N", 0.3305, 0.5032, 0.5967], ["N", 0.4976, 0.8389, 0.5979], ["N", 0.4974, 0.336, 0.5968], ["N", 0.6645, 0.6691, 0.5965], ["N", 0.8292, 0.0032, 0.5977], ["N", 0.6672, 0.1684, 0.5977], ["N", 0.8335, 0.5037, 0.597], ["N", 0.9972, 0.8356, 0.5976], ["N", 0.9986, 0.3355, 0.5971], ["Ga", 0.1657, 0.6665, 0.5543], ["Ga", 0.3326, 0.0004, 0.5553], ["Ga", 0.1664, 0.1663, 0.5552], ["Ga", 0.3327, 0.5004, 0.5545], ["Ga", 0.4997, 0.8342, 0.5549], ["Ga", 0.4992, 0.3334, 0.5544], ["Ga", 0.6665, 0.6669, 0.5542], ["Ga", 0.8331, 0.0008, 0.555], ["Ga", 0.6672, 0.1662, 0.5549], ["Ga", 0.8341, 0.5009, 0.5544], ["Ga", 0.9999, 0.8338, 0.555], ["Ga", 0.9998, 0.3335, 0.5548], ["N", 0.0, 0.5, 0.541], ["N", 0.1667, 0.8333, 0.541], ["N", 0.0, 0.0, 0.541], ["N", 0.1667, 0.3333, 0.541], ["N", 0.3333, 0.6667, 0.541], ["N", 0.3333, 0.1667, 0.541], ["N", 0.5, 0.5, 0.541], ["N", 0.6667, 0.8333, 0.541], ["N", 0.5, 0.0, 0.541], ["N", 0.6667, 0.3333, 0.541], ["N", 0.8333, 0.6667, 0.541], ["N", 0.8333, 0.1667, 0.541], ["Ga", 0.0, 0.5, 0.4983], ["Ga", 0.1667, 0.8333, 0.4983], ["Ga", 0.0, 0.0, 0.4983], ["Ga", 0.1667, 0.3333, 0.4983], ["Ga", 0.3333, 0.6667, 0.4983], ["Ga", 0.3333, 0.1667, 0.4983], ["Ga", 0.5, 0.5, 0.4983], ["Ga", 0.6667, 0.8333, 0.4983], ["Ga", 0.5, 0.0, 0.4983], ["Ga", 0.6667, 0.3333, 0.4983], ["Ga", 0.8333, 0.6667, 0.4983], ["Ga", 0.8333, 0.1667, 0.4983], ["N", 0.1667, 0.6667, 0.4844], ["N", 0.3333, 1.0, 0.4844], ["N", 0.1667, 0.1667, 0.4844], ["N", 0.3333, 0.5, 0.4844], ["N", 0.5, 0.8333, 0.4844], ["N", 0.5, 0.3333, 0.4844], ["N", 0.6667, 0.6667, 0.4844], ["N", 0.8333, 1.0, 0.4844], ["N", 0.6667, 0.1667, 0.4844], ["N", 0.8333, 0.5, 0.4844], ["N", 0.0, 0.8333, 0.4844], ["N", 1.0, 0.3333, 0.4844], ["Ga", 0.1667, 0.6667, 0.4417], ["Ga", 0.3333, 1.0, 0.4417], ["Ga", 0.1667, 0.1667, 0.4417], ["Ga", 0.3333, 0.5, 0.4417], ["Ga", 0.5, 0.8333, 0.4417], ["Ga", 0.5, 0.3333, 0.4417], ["Ga", 0.6667, 0.6667, 0.4417], ["Ga", 0.8333, 1.0, 0.4417], ["Ga", 0.6667, 0.1667, 0.4417], ["Ga", 0.8333, 0.5, 0.4417], ["Ga", 0.0, 0.8333, 0.4417], ["Ga", 1.0, 0.3333, 0.4417], ["N", 0.0, 0.5, 0.4278], ["N", 0.1667, 0.8333, 0.4278], ["N", 0.0, 0.0, 0.4278], ["N", 0.1667, 0.3333, 0.4278], ["N", 0.3333, 0.6667, 0.4278], ["N", 0.3333, 0.1667, 0.4278], ["N", 0.5, 0.5, 0.4278], ["N", 0.6667, 0.8333, 0.4278], ["N", 0.5, 0.0, 0.4278], ["N", 0.6667, 0.3333, 0.4278], ["N", 0.8333, 0.6667, 0.4278], ["N", 0.8333, 0.1667, 0.4278], ["Ga", 0.0, 0.5, 0.3851], ["Ga", 0.1667, 0.8333, 0.3851], ["Ga", 0.0, 0.0, 0.3851], ["Ga", 0.1667, 0.3333, 0.3851], ["Ga", 0.3333, 0.6667, 0.3851], ["Ga", 0.3333, 0.1667, 0.3851], ["Ga", 0.5, 0.5, 0.3851], ["Ga", 0.6667, 0.8333, 0.3851], ["Ga", 0.5, 0.0, 0.3851], ["Ga", 0.6667, 0.3333, 0.3851], ["Ga", 0.8333, 0.6667, 0.3851], ["Ga", 0.8333, 0.1667, 0.3851], ["N", 0.1667, 0.6667, 0.3712], ["N", 0.3333, 1.0, 0.3712], ["N", 0.1667, 0.1667, 0.3712], ["N", 0.3333, 0.5, 0.3712], ["N", 0.5, 0.8333, 0.3712], ["N", 0.5, 0.3333, 0.3712], ["N", 0.6667, 0.6667, 0.3712], ["N", 0.8333, 1.0, 0.3712], ["N", 0.6667, 0.1667, 0.3712], ["N", 0.8333, 0.5, 0.3712], ["N", 0.0, 0.8333, 0.3712], ["N", 1.0, 0.3333, 0.3712], ["H", 0.3333, 1.0, 0.3489], ["H", 0.1667, 0.1667, 0.3489], ["H", 0.3333, 0.5, 0.3489], ["H", 0.5, 0.8333, 0.3489], ["H", 0.6667, 0.6667, 0.3489], ["H", 0.6667, 0.1667, 0.3489], ["H", 0.8333, 0.5, 0.3489], ["H", 0.0, 0.8333, 0.3489], ["H", 1.0, 0.3333, 0.3489], ["Ga", 0.0049, 0.5032, 0.001], ["Ga", 0.1703, 0.8419, 0.0026], ["Ga", 0.0062, 0.0042, 0.0004], ["Ga", 0.1777, 0.3359, 0.0024], ["Ga", 0.3403, 0.6726, 0.9999], ["Ga", 0.344, 0.1703, 0.0003], ["Ga", 0.5077, 0.5057, 0.0031], ["Ga", 0.6705, 0.8361, 0.9994], ["Ga", 0.506, 0.0004, 0.9989], ["Ga", 0.6746, 0.3376, 0.0002], ["Ga", 0.8413, 0.6744, 0.0009], ["Ga", 0.84, 0.174, 0.9976], ["N", 0.1706, 0.6712, 0.0138], ["N", 0.3425, 0.0048, 0.0139], ["N", 0.1761, 0.1677, 0.0148], ["N", 0.3394, 0.5063, 0.0146], ["N", 0.5058, 0.8376, 0.0142], ["N", 0.5081, 0.3368, 0.0146], ["N", 0.6731, 0.6726, 0.0149], ["N", 0.8374, 0.0063, 0.0123], ["N", 0.6731, 0.1688, 0.0132], ["N", 0.8382, 0.5042, 0.0139], ["N", 0.004, 0.8394, 0.0156], ["N", 0.0075, 0.3362, 0.0135], ["Ga", 0.1673, 0.667, 0.0567], ["Ga", 0.3353, 0.0011, 0.0567], ["Ga", 0.1678, 0.166, 0.057], ["Ga", 0.334, 0.5014, 0.0572], ["Ga", 0.5009, 0.8341, 0.0565], ["Ga", 0.5011, 0.3332, 0.0571], ["Ga", 0.6679, 0.6682, 0.0571], ["Ga", 0.8336, 0.001, 0.0558], ["Ga", 0.6676, 0.1665, 0.0561], ["Ga", 0.8335, 0.5005, 0.0567], ["Ga", 0.0001, 0.8341, 0.0574], ["Ga", 0.0002, 0.333, 0.0565], ["N", 0.0, 0.5, 0.0706], ["N", 0.1667, 0.8333, 0.0706], ["N", 0.0, 0.0, 0.0706], ["N", 0.1667, 0.3333, 0.0706], ["N", 0.3333, 0.6667, 0.0706], ["N", 0.3333, 0.1667, 0.0706], ["N", 0.5, 0.5, 0.0706], ["N", 0.6667, 0.8333, 0.0706], ["N", 0.5, 0.0, 0.0706], ["N", 0.6667, 0.3333, 0.0706], ["N", 0.8333, 0.6667, 0.0706], ["N", 0.8333, 0.1667, 0.0706], ["Ga", 0.0, 0.5, 0.1132], ["Ga", 0.1667, 0.8333, 0.1132], ["Ga", 0.0, 0.0, 0.1132], ["Ga", 0.1667, 0.3333, 0.1132], ["Ga", 0.3333, 0.6667, 0.1132], ["Ga", 0.3333, 0.1667, 0.1132], ["Ga", 0.5, 0.5, 0.1132], ["Ga", 0.6667, 0.8333, 0.1132], ["Ga", 0.5, 0.0, 0.1132], ["Ga", 0.6667, 0.3333, 0.1132], ["Ga", 0.8333, 0.6667, 0.1132], ["Ga", 0.8333, 0.1667, 0.1132], ["N", 0.1667, 0.6667, 0.1272], ["N", 0.3333, 1.0, 0.1272], ["N", 0.1667, 0.1667, 0.1272], ["N", 0.3333, 0.5, 0.1272], ["N", 0.5, 0.8333, 0.1272], ["N", 0.5, 0.3333, 0.1272], ["N", 0.6667, 0.6667, 0.1272], ["N", 0.8333, 1.0, 0.1272], ["N", 0.6667, 0.1667, 0.1272], ["N", 0.8333, 0.5, 0.1272], ["N", 0.0, 0.8333, 0.1272], ["N", 1.0, 0.3333, 0.1272], ["Ga", 0.1667, 0.6667, 0.1698], ["Ga", 0.3333, 1.0, 0.1698], ["Ga", 0.1667, 0.1667, 0.1698], ["Ga", 0.3333, 0.5, 0.1698], ["Ga", 0.5, 0.8333, 0.1698], ["Ga", 0.5, 0.3333, 0.1698], ["Ga", 0.6667, 0.6667, 0.1698], ["Ga", 0.8333, 1.0, 0.1698], ["Ga", 0.6667, 0.1667, 0.1698], ["Ga", 0.8333, 0.5, 0.1698], ["Ga", 0.0, 0.8333, 0.1698], ["Ga", 1.0, 0.3333, 0.1698], ["N", 0.0, 0.5, 0.1838], ["N", 0.1667, 0.8333, 0.1838], ["N", 0.0, 0.0, 0.1838], ["N", 0.1667, 0.3333, 0.1838], ["N", 0.3333, 0.6667, 0.1838], ["N", 0.3333, 0.1667, 0.1838], ["N", 0.5, 0.5, 0.1838], ["N", 0.6667, 0.8333, 0.1838], ["N", 0.5, 0.0, 0.1838], ["N", 0.6667, 0.3333, 0.1838], ["N", 0.8333, 0.6667, 0.1838], ["N", 0.8333, 0.1667, 0.1838], ["Ga", 0.0, 0.5, 0.2264], ["Ga", 0.1667, 0.8333, 0.2264], ["Ga", 0.0, 0.0, 0.2264], ["Ga", 0.1667, 0.3333, 0.2264], ["Ga", 0.3333, 0.6667, 0.2264], ["Ga", 0.3333, 0.1667, 0.2264], ["Ga", 0.5, 0.5, 0.2264], ["Ga", 0.6667, 0.8333, 0.2264], ["Ga", 0.5, 0.0, 0.2264], ["Ga", 0.6667, 0.3333, 0.2264], ["Ga", 0.8333, 0.6667, 0.2264], ["Ga", 0.8333, 0.1667, 0.2264], ["N", 0.1667, 0.6667, 0.2404], ["N", 0.3333, 1.0, 0.2404], ["N", 0.1667, 0.1667, 0.2404], ["N", 0.3333, 0.5, 0.2404], ["N", 0.5, 0.8333, 0.2404], ["N", 0.5, 0.3333, 0.2404], ["N", 0.6667, 0.6667, 0.2404], ["N", 0.8333, 1.0, 0.2404], ["N", 0.6667, 0.1667, 0.2404], ["N", 0.8333, 0.5, 0.2404], ["N", 0.0, 0.8333, 0.2404], ["N", 1.0, 0.3333, 0.2404], ["H", 0.3333, 1.0, 0.2626], ["H", 0.1667, 0.1667, 0.2626], ["H", 0.3333, 0.5, 0.2626], ["H", 0.5, 0.8333, 0.2626], ["H", 0.6667, 0.6667, 0.2626], ["H", 0.6667, 0.1667, 0.2626], ["H", 0.8333, 0.5, 0.2626], ["H", 0.0, 0.8333, 0.2626], ["H", 1.0, 0.3333, 0.2626], ["Hf", 0.6749, 0.658, 0.9376], ["N", 0.1575, 0.1199, 0.7477], ["O", 0.1779, 0.3589, 0.7544], ["N", 0.6551, 0.9682, 0.8983], ["O", 0.0003, 0.5087, 0.96], ["N", 0.855, 0.8384, 0.8479], ["Hf", 0.3535, 0.8509, 0.7405], ["Al", 0.1449, 0.2505, 0.7228], ["O", 0.515, 0.6675, 0.9148], ["Al", 0.6308, 0.5052, 0.7716], ["Al", 0.1515, 0.6582, 0.6731], ["O", 0.6665, 0.7846, 0.8065], ["O", 0.1103, 0.7993, 0.8613], ["Hf", 0.9922, 0.6944, 0.7745], ["O", 0.0652, 0.5131, 0.8641], ["N", 0.6152, 0.6403, 0.7492], ["O", 0.7902, 0.5912, 0.7927], ["Al", 0.699, 0.0307, 0.7659], ["Al", 0.2793, 0.2784, 0.7694], ["O", 0.8758, 0.2202, 0.9561], ["Al", 0.3706, 0.3456, 0.9472], ["O", 0.3704, 0.2171, 0.6542], ["Al", 0.5863, 0.0696, 0.8787], ["Hf", 0.368, 0.4521, 0.8323], ["Al", 0.5534, 0.4057, 0.7218], ["Hf", 0.2361, 0.1695, 0.8808], ["O", 0.5625, 0.1847, 0.9065], ["Hf", 0.8006, 0.49, 0.6776], ["O", 0.3865, 0.0354, 0.7288], ["O", 0.1673, 0.2954, 0.8574], ["O", 0.9565, 0.9716, 0.6515], ["Al", 0.3336, 0.3581, 0.6646], ["N", 0.524, 0.8776, 0.7628], ["O", 0.2106, 0.3191, 0.9629], ["O", 0.4177, 0.9842, 0.8655], ["Al", 0.2135, 0.0, 0.7317], ["O", 0.1767, 0.3367, 0.6506], ["Al", 0.4607, 0.5201, 0.8916], ["O", 0.4922, 0.0294, 0.6531], ["O", 0.9718, 0.0336, 0.8004], ["O", 0.5758, 0.2717, 0.7021], ["O", 0.1693, 0.8377, 0.7509], ["O", 0.6432, 0.8153, 0.6508], ["O", 0.5138, 0.0117, 0.9578], ["O", 0.806, 0.6562, 0.6509], ["O", 0.1298, 0.9765, 0.6984], ["O", 0.7371, 0.0578, 0.8039], ["Hf", 0.9649, 0.5983, 0.8777], ["Hf", 0.5065, 0.696, 0.7765], ["Al", 0.8564, 0.3702, 0.9401], ["O", 0.7311, 0.1831, 0.7506], ["Hf", 0.0283, 0.8921, 0.9291], ["O", 0.6037, 0.4906, 0.9078], ["Hf", 0.4853, 0.8451, 0.6735], ["O", 0.0543, 0.8171, 0.8063], ["Al", 0.5154, 0.1935, 0.6672], ["O", 0.0684, 0.3691, 0.9119], ["O", 0.5539, 0.5759, 0.8568], ["O", 0.3214, 0.5575, 0.8009], ["O", 0.1528, 0.5073, 0.6927], ["O", 0.6458, 0.5292, 0.6937], ["O", 0.7031, 0.2168, 0.8553], ["O", 0.3171, 0.6226, 0.7454], ["O", 0.0191, 0.0244, 0.9606], ["Al", 0.5322, 0.1711, 0.9442], ["O", 0.8246, 0.4227, 0.9056], ["O", 0.7039, 0.4336, 0.7435], ["Al", 0.0417, 0.885, 0.8392], ["O", 0.2495, 0.2769, 0.8064], ["O", 0.4351, 0.3024, 0.8639], ["O", 0.658, 0.9862, 0.6942], ["O", 0.9957, 0.2939, 0.8164], ["Al", 0.0752, 0.1879, 0.825], ["O", 0.3187, 0.8, 0.9112], ["Hf", 0.1612, 0.6968, 0.9419], ["O", 0.511, 0.4963, 0.9627], ["Hf", 0.6355, 0.361, 0.8802], ["O", 0.7796, 0.5265, 0.8553], ["O", 0.1383, 0.0656, 0.8448], ["O", 0.1288, 0.7958, 0.6508], ["Hf", 0.5104, 0.8382, 0.9293], ["N", 0.0236, 0.0766, 0.9041], ["O", 0.1578, 0.8532, 0.9625], ["Al", 0.8056, 0.9484, 0.8193], ["O", 0.5327, 0.5013, 0.8039], ["O", 0.666, 0.3328, 0.6489], ["O", 0.6897, 0.3165, 0.9594], ["O", 0.0681, 0.5658, 0.7745], ["O", 0.3101, 0.3776, 0.7031], ["O", 0.8515, 0.358, 0.6987], ["Al", 0.3171, 0.5557, 0.7098], ["O", 0.4494, 0.3553, 0.7542], ["Al", 0.7224, 0.2932, 0.7275], ["Hf", 0.0395, 0.2112, 0.9361], ["O", 0.8442, 0.7028, 0.9617], ["O", 0.9936, 0.4933, 0.6519], ["O", 0.8667, 0.0804, 0.8492], ["O", 0.4825, 0.6709, 0.6931], ["Hf", 0.8417, 0.0276, 0.6808], ["O", 0.3116, 0.7008, 0.6485], ["O", 0.4855, 0.5099, 0.6502], ["O", 0.3117, 0.7821, 0.6986], ["Al", 0.7679, 0.7951, 0.7356], ["O", 0.8275, 0.8028, 0.9115], ["O", 0.9264, 0.8223, 0.7517], ["O", 0.396, 0.203, 0.9588], ["O", 0.2194, 0.002, 0.9042], ["N", 0.0334, 0.7143, 0.9144], ["O", 0.7993, 0.8194, 0.6965], ["Al", 0.6246, 0.6597, 0.6733], ["O", 0.6447, 0.8124, 0.9595], ["O", 0.3273, 0.5315, 0.8711], ["O", 0.3254, 0.3455, 0.911], ["O", 0.8722, 0.1879, 0.6528], ["O", 0.3384, 0.6998, 0.9606], ["O", 0.0002, 0.2057, 0.7002], ["Al", 0.9813, 0.9976, 0.7639], ["Hf", 0.9921, 0.8293, 0.6755], ["Al", 0.1458, 0.4258, 0.8771], ["O", 0.8175, 0.9734, 0.7485], ["Al", 0.1842, 0.5054, 0.7732], ["O", 0.9836, 0.6532, 0.6932], ["Hf", 0.7168, 0.6457, 0.83], ["Al", 0.8238, 0.199, 0.8299], ["Hf", 0.8297, 0.9534, 0.8843], ["Al", 0.9973, 0.351, 0.6771], ["Al", 0.2645, 0.8854, 0.8842]]}, "structure_after_r2scan": {"lattice_angstrom": [[9.567, 5.524, 0.0], [-9.567, 5.524, 0.0], [0.0, 0.0, 45.881]], "sites_fractional": [["Ga", 0.9955, 0.4969, 0.6114], ["Ga", 0.1593, 0.8262, 0.6117], ["Ga", 0.9911, 0.9965, 0.6124], ["Ga", 0.1619, 0.3322, 0.6112], ["Ga", 0.3241, 0.6644, 0.6103], ["Ga", 0.3299, 0.1684, 0.6124], ["Ga", 0.4955, 0.5011, 0.6101], ["Ga", 0.6604, 0.83, 0.6108], ["Ga", 0.495, 0.0027, 0.6119], ["Ga", 0.6638, 0.3332, 0.6091], ["Ga", 0.8267, 0.6637, 0.6108], ["Ga", 0.8332, 0.1682, 0.6131], ["N", 0.158, 0.6626, 0.5962], ["N", 0.3264, 0.9992, 0.5988], ["N", 0.1613, 0.1621, 0.5984], ["N", 0.3285, 0.5002, 0.5967], ["N", 0.4947, 0.8353, 0.598], ["N", 0.4954, 0.3328, 0.5969], ["N", 0.6623, 0.6659, 0.5967], ["N", 0.8269, 0.9993, 0.598], ["N", 0.6651, 0.1648, 0.5978], ["N", 0.8308, 0.4995, 0.5971], ["N", 0.9945, 0.8319, 0.5978], ["N", 0.9963, 0.3318, 0.5974], ["Ga", 0.1653, 0.666, 0.5545], ["Ga", 0.3322, 0.9999, 0.5555], ["Ga", 0.166, 0.1657, 0.5555], ["Ga", 0.3325, 0.5001, 0.5547], ["Ga", 0.4994, 0.8339, 0.5552], ["Ga", 0.4991, 0.3332, 0.5546], ["Ga", 0.6663, 0.6667, 0.5545], ["Ga", 0.8327, 0.0004, 0.5554], ["Ga", 0.6671, 0.1658, 0.5552], ["Ga", 0.8339, 0.5005, 0.5547], ["Ga", 0.9995, 0.8334, 0.5553], ["Ga", 0.9995, 0.3332, 0.5551], ["N", 0.0, 0.5, 0.541], ["N", 0.1667, 0.8333, 0.541], ["N", 0.0, 0.0, 0.541], ["N", 0.1667, 0.3333, 0.541], ["N", 0.3333, 0.6667, 0.541], ["N", 0.3333, 0.1667, 0.541], ["N", 0.5, 0.5, 0.541], ["N", 0.6667, 0.8333, 0.541], ["N", 0.5, 0.0, 0.541], ["N", 0.6667, 0.3333, 0.541], ["N", 0.8333, 0.6667, 0.541], ["N", 0.8333, 0.1667, 0.541], ["Ga", 0.0, 0.5, 0.4983], ["Ga", 0.1667, 0.8333, 0.4983], ["Ga", 0.0, 0.0, 0.4983], ["Ga", 0.1667, 0.3333, 0.4983], ["Ga", 0.3333, 0.6667, 0.4983], ["Ga", 0.3333, 0.1667, 0.4983], ["Ga", 0.5, 0.5, 0.4983], ["Ga", 0.6667, 0.8333, 0.4983], ["Ga", 0.5, 0.0, 0.4983], ["Ga", 0.6667, 0.3333, 0.4983], ["Ga", 0.8333, 0.6667, 0.4983], ["Ga", 0.8333, 0.1667, 0.4983], ["N", 0.1667, 0.6667, 0.4844], ["N", 0.3333, 1.0, 0.4844], ["N", 0.1667, 0.1667, 0.4844], ["N", 0.3333, 0.5, 0.4844], ["N", 0.5, 0.8333, 0.4844], ["N", 0.5, 0.3333, 0.4844], ["N", 0.6667, 0.6667, 0.4844], ["N", 0.8333, 1.0, 0.4844], ["N", 0.6667, 0.1667, 0.4844], ["N", 0.8333, 0.5, 0.4844], ["N", 0.0, 0.8333, 0.4844], ["N", 1.0, 0.3333, 0.4844], ["Ga", 0.1667, 0.6667, 0.4417], ["Ga", 0.3333, 1.0, 0.4417], ["Ga", 0.1667, 0.1667, 0.4417], ["Ga", 0.3333, 0.5, 0.4417], ["Ga", 0.5, 0.8333, 0.4417], ["Ga", 0.5, 0.3333, 0.4417], ["Ga", 0.6667, 0.6667, 0.4417], ["Ga", 0.8333, 1.0, 0.4417], ["Ga", 0.6667, 0.1667, 0.4417], ["Ga", 0.8333, 0.5, 0.4417], ["Ga", 0.0, 0.8333, 0.4417], ["Ga", 1.0, 0.3333, 0.4417], ["N", 0.0, 0.5, 0.4278], ["N", 0.1667, 0.8333, 0.4278], ["N", 0.0, 0.0, 0.4278], ["N", 0.1667, 0.3333, 0.4278], ["N", 0.3333, 0.6667, 0.4278], ["N", 0.3333, 0.1667, 0.4278], ["N", 0.5, 0.5, 0.4278], ["N", 0.6667, 0.8333, 0.4278], ["N", 0.5, 0.0, 0.4278], ["N", 0.6667, 0.3333, 0.4278], ["N", 0.8333, 0.6667, 0.4278], ["N", 0.8333, 0.1667, 0.4278], ["Ga", 0.0, 0.5, 0.3851], ["Ga", 0.1667, 0.8333, 0.3851], ["Ga", 0.0, 0.0, 0.3851], ["Ga", 0.1667, 0.3333, 0.3851], ["Ga", 0.3333, 0.6667, 0.3851], ["Ga", 0.3333, 0.1667, 0.3851], ["Ga", 0.5, 0.5, 0.3851], ["Ga", 0.6667, 0.8333, 0.3851], ["Ga", 0.5, 0.0, 0.3851], ["Ga", 0.6667, 0.3333, 0.3851], ["Ga", 0.8333, 0.6667, 0.3851], ["Ga", 0.8333, 0.1667, 0.3851], ["N", 0.1667, 0.6667, 0.3712], ["N", 0.3333, 1.0, 0.3712], ["N", 0.1667, 0.1667, 0.3712], ["N", 0.3333, 0.5, 0.3712], ["N", 0.5, 0.8333, 0.3712], ["N", 0.5, 0.3333, 0.3712], ["N", 0.6667, 0.6667, 0.3712], ["N", 0.8333, 1.0, 0.3712], ["N", 0.6667, 0.1667, 0.3712], ["N", 0.8333, 0.5, 0.3712], ["N", 0.0, 0.8333, 0.3712], ["N", 1.0, 0.3333, 0.3712], ["H", 0.3333, 1.0, 0.3489], ["H", 0.1667, 0.1667, 0.3489], ["H", 0.3333, 0.5, 0.3489], ["H", 0.5, 0.8333, 0.3489], ["H", 0.6667, 0.6667, 0.3489], ["H", 0.6667, 0.1667, 0.3489], ["H", 0.8333, 0.5, 0.3489], ["H", 0.0, 0.8333, 0.3489], ["H", 1.0, 0.3333, 0.3489], ["Ga", 0.0036, 0.4998, 0.0007], ["Ga", 0.1689, 0.8382, 0.0018], ["Ga", 0.0054, 0.001, 0.0004], ["Ga", 0.1767, 0.3333, 0.0019], ["Ga", 0.3389, 0.6695, 0.9997], ["Ga", 0.343, 0.1673, 1.0], ["Ga", 0.5064, 0.5024, 0.0026], ["Ga", 0.669, 0.8322, 0.9988], ["Ga", 0.5053, 0.9971, 0.9988], ["Ga", 0.6736, 0.3343, 0.9996], ["Ga", 0.8394, 0.671, 0.0008], ["Ga", 0.8385, 0.1702, 0.9976], ["N", 0.1692, 0.6683, 0.0139], ["N", 0.341, 0.0016, 0.0137], ["N", 0.1757, 0.1654, 0.0148], ["N", 0.3384, 0.5034, 0.0145], ["N", 0.5051, 0.8347, 0.0141], ["N", 0.5075, 0.3339, 0.0145], ["N", 0.6715, 0.6695, 0.0149], ["N", 0.8361, 0.0028, 0.0123], ["N", 0.6721, 0.1661, 0.0133], ["N", 0.837, 0.5009, 0.0138], ["N", 0.0032, 0.8363, 0.0155], ["N", 0.0067, 0.3331, 0.0134], ["Ga", 0.167, 0.6667, 0.0564], ["Ga", 0.3349, 0.0007, 0.0564], ["Ga", 0.1679, 0.1659, 0.0568], ["Ga", 0.3339, 0.501, 0.0569], ["Ga", 0.5009, 0.8339, 0.0563], ["Ga", 0.5011, 0.333, 0.0568], ["Ga", 0.6676, 0.6679, 0.0568], ["Ga", 0.8331, 0.0005, 0.0556], ["Ga", 0.6675, 0.1662, 0.0559], ["Ga", 0.8333, 0.5, 0.0564], ["Ga", 0.0, 0.8338, 0.0572], ["Ga", 0.0003, 0.3327, 0.0563], ["N", 0.0, 0.5, 0.0706], ["N", 0.1667, 0.8333, 0.0706], ["N", 0.0, 0.0, 0.0706], ["N", 0.1667, 0.3333, 0.0706], ["N", 0.3333, 0.6667, 0.0706], ["N", 0.3333, 0.1667, 0.0706], ["N", 0.5, 0.5, 0.0706], ["N", 0.6667, 0.8333, 0.0706], ["N", 0.5, 0.0, 0.0706], ["N", 0.6667, 0.3333, 0.0706], ["N", 0.8333, 0.6667, 0.0706], ["N", 0.8333, 0.1667, 0.0706], ["Ga", 0.0, 0.5, 0.1132], ["Ga", 0.1667, 0.8333, 0.1132], ["Ga", 0.0, 0.0, 0.1132], ["Ga", 0.1667, 0.3333, 0.1132], ["Ga", 0.3333, 0.6667, 0.1132], ["Ga", 0.3333, 0.1667, 0.1132], ["Ga", 0.5, 0.5, 0.1132], ["Ga", 0.6667, 0.8333, 0.1132], ["Ga", 0.5, 0.0, 0.1132], ["Ga", 0.6667, 0.3333, 0.1132], ["Ga", 0.8333, 0.6667, 0.1132], ["Ga", 0.8333, 0.1667, 0.1132], ["N", 0.1667, 0.6667, 0.1272], ["N", 0.3333, 1.0, 0.1272], ["N", 0.1667, 0.1667, 0.1272], ["N", 0.3333, 0.5, 0.1272], ["N", 0.5, 0.8333, 0.1272], ["N", 0.5, 0.3333, 0.1272], ["N", 0.6667, 0.6667, 0.1272], ["N", 0.8333, 1.0, 0.1272], ["N", 0.6667, 0.1667, 0.1272], ["N", 0.8333, 0.5, 0.1272], ["N", 0.0, 0.8333, 0.1272], ["N", 1.0, 0.3333, 0.1272], ["Ga", 0.1667, 0.6667, 0.1698], ["Ga", 0.3333, 1.0, 0.1698], ["Ga", 0.1667, 0.1667, 0.1698], ["Ga", 0.3333, 0.5, 0.1698], ["Ga", 0.5, 0.8333, 0.1698], ["Ga", 0.5, 0.3333, 0.1698], ["Ga", 0.6667, 0.6667, 0.1698], ["Ga", 0.8333, 1.0, 0.1698], ["Ga", 0.6667, 0.1667, 0.1698], ["Ga", 0.8333, 0.5, 0.1698], ["Ga", 0.0, 0.8333, 0.1698], ["Ga", 1.0, 0.3333, 0.1698], ["N", 0.0, 0.5, 0.1838], ["N", 0.1667, 0.8333, 0.1838], ["N", 0.0, 0.0, 0.1838], ["N", 0.1667, 0.3333, 0.1838], ["N", 0.3333, 0.6667, 0.1838], ["N", 0.3333, 0.1667, 0.1838], ["N", 0.5, 0.5, 0.1838], ["N", 0.6667, 0.8333, 0.1838], ["N", 0.5, 0.0, 0.1838], ["N", 0.6667, 0.3333, 0.1838], ["N", 0.8333, 0.6667, 0.1838], ["N", 0.8333, 0.1667, 0.1838], ["Ga", 0.0, 0.5, 0.2264], ["Ga", 0.1667, 0.8333, 0.2264], ["Ga", 0.0, 0.0, 0.2264], ["Ga", 0.1667, 0.3333, 0.2264], ["Ga", 0.3333, 0.6667, 0.2264], ["Ga", 0.3333, 0.1667, 0.2264], ["Ga", 0.5, 0.5, 0.2264], ["Ga", 0.6667, 0.8333, 0.2264], ["Ga", 0.5, 0.0, 0.2264], ["Ga", 0.6667, 0.3333, 0.2264], ["Ga", 0.8333, 0.6667, 0.2264], ["Ga", 0.8333, 0.1667, 0.2264], ["N", 0.1667, 0.6667, 0.2404], ["N", 0.3333, 1.0, 0.2404], ["N", 0.1667, 0.1667, 0.2404], ["N", 0.3333, 0.5, 0.2404], ["N", 0.5, 0.8333, 0.2404], ["N", 0.5, 0.3333, 0.2404], ["N", 0.6667, 0.6667, 0.2404], ["N", 0.8333, 1.0, 0.2404], ["N", 0.6667, 0.1667, 0.2404], ["N", 0.8333, 0.5, 0.2404], ["N", 0.0, 0.8333, 0.2404], ["N", 1.0, 0.3333, 0.2404], ["H", 0.3333, 1.0, 0.2626], ["H", 0.1667, 0.1667, 0.2626], ["H", 0.3333, 0.5, 0.2626], ["H", 0.5, 0.8333, 0.2626], ["H", 0.6667, 0.6667, 0.2626], ["H", 0.6667, 0.1667, 0.2626], ["H", 0.8333, 0.5, 0.2626], ["H", 0.0, 0.8333, 0.2626], ["H", 1.0, 0.3333, 0.2626], ["Hf", 0.6714, 0.6478, 0.9368], ["N", 0.149, 0.1051, 0.7476], ["O", 0.1703, 0.3441, 0.755], ["N", 0.6513, 0.9564, 0.8978], ["O", 0.9979, 0.4992, 0.96], ["N", 0.8446, 0.8238, 0.8477], ["Hf", 0.3418, 0.8336, 0.7418], ["Al", 0.1385, 0.2387, 0.7232], ["O", 0.5089, 0.6559, 0.9145], ["Al", 0.6187, 0.4861, 0.7723], ["Al", 0.1423, 0.6464, 0.6735], ["O", 0.659, 0.7695, 0.8057], ["O", 0.1048, 0.788, 0.8613], ["Hf", 0.9783, 0.6762, 0.7743], ["O", 0.0599, 0.5019, 0.8645], ["N", 0.6009, 0.6174, 0.7483], ["O", 0.7769, 0.5707, 0.793], ["Al", 0.6882, 0.0148, 0.7658], ["Al", 0.2702, 0.2618, 0.77], ["O", 0.8718, 0.21, 0.9564], ["Al", 0.3683, 0.3376, 0.9466], ["O", 0.3661, 0.2104, 0.654], ["Al", 0.5825, 0.0583, 0.878], ["Hf", 0.3553, 0.4385, 0.8323], ["Al", 0.5456, 0.4039, 0.7226], ["Hf", 0.2301, 0.1558, 0.8801], ["O", 0.5596, 0.1727, 0.9063], ["Hf", 0.79, 0.4784, 0.6786], ["O", 0.3789, 0.0176, 0.7287], ["O", 0.1582, 0.2822, 0.8574], ["O", 0.9494, 0.9613, 0.6518], ["Al", 0.33, 0.3506, 0.665], ["N", 0.515, 0.859, 0.7628], ["O", 0.2084, 0.3111, 0.9627], ["O", 0.4147, 0.9718, 0.8647], ["Al", 0.207, 0.986, 0.7321], ["O", 0.1744, 0.3277, 0.6505], ["Al", 0.4532, 0.5079, 0.8915], ["O", 0.4856, 0.0215, 0.6532], ["O", 0.9632, 0.0183, 0.7997], ["O", 0.5669, 0.2648, 0.7021], ["O", 0.1602, 0.8263, 0.7524], ["O", 0.6342, 0.8062, 0.651], ["O", 0.5123, 0.0044, 0.9579], ["O", 0.7997, 0.6444, 0.6509], ["O", 0.1221, 0.9609, 0.6989], ["O", 0.7288, 0.0426, 0.8038], ["Hf", 0.9583, 0.5866, 0.8776], ["Hf", 0.495, 0.677, 0.7765], ["Al", 0.8554, 0.3608, 0.9397], ["O", 0.7162, 0.1659, 0.7503], ["Hf", 0.0245, 0.8817, 0.9285], ["O", 0.5968, 0.4777, 0.9078], ["Hf", 0.475, 0.835, 0.6744], ["O", 0.0361, 0.794, 0.8068], ["Al", 0.5088, 0.1851, 0.6675], ["O", 0.0606, 0.3564, 0.9123], ["O", 0.5436, 0.5563, 0.8567], ["O", 0.3087, 0.5438, 0.8013], ["O", 0.1431, 0.4948, 0.6929], ["O", 0.6371, 0.5202, 0.6934], ["O", 0.7001, 0.2044, 0.8547], ["O", 0.3055, 0.6073, 0.7459], ["O", 0.0165, 0.0158, 0.9608], ["Al", 0.5309, 0.163, 0.9438], ["O", 0.8205, 0.4117, 0.9055], ["O", 0.6978, 0.4237, 0.7432], ["Al", 0.0317, 0.8694, 0.8393], ["O", 0.2405, 0.2616, 0.8069], ["O", 0.429, 0.283, 0.8639], ["O", 0.6499, 0.9779, 0.6941], ["O", 0.9898, 0.2819, 0.8151], ["Al", 0.0637, 0.1718, 0.8251], ["O", 0.3156, 0.7904, 0.9107], ["Hf", 0.1576, 0.6874, 0.9412], ["O", 0.5071, 0.4884, 0.9626], ["Hf", 0.6291, 0.3486, 0.8799], ["O", 0.7726, 0.5145, 0.8553], ["O", 0.1282, 0.0503, 0.8447], ["O", 0.1204, 0.7854, 0.6507], ["Hf", 0.5067, 0.8276, 0.9288], ["N", 0.0192, 0.0645, 0.9042], ["O", 0.1545, 0.8435, 0.9619], ["Al", 0.7972, 0.9332, 0.8188], ["O", 0.5203, 0.4895, 0.8036], ["O", 0.6599, 0.3233, 0.6491], ["O", 0.6884, 0.3089, 0.9592], ["O", 0.0551, 0.5485, 0.7738], ["O", 0.3046, 0.3683, 0.7034], ["O", 0.8399, 0.344, 0.699], ["Al", 0.3078, 0.5451, 0.71], ["O", 0.4411, 0.3369, 0.7551], ["Al", 0.7082, 0.2786, 0.7278], ["Hf", 0.0351, 0.1987, 0.9362], ["O", 0.8369, 0.6921, 0.9618], ["O", 0.9862, 0.4834, 0.6522], ["O", 0.868, 0.0712, 0.8483], ["O", 0.4731, 0.661, 0.6932], ["Hf", 0.8335, 0.0171, 0.6819], ["O", 0.304, 0.6918, 0.6487], ["O", 0.4804, 0.5032, 0.6503], ["O", 0.3007, 0.7673, 0.6992], ["Al", 0.7541, 0.777, 0.7356], ["O", 0.8231, 0.7926, 0.911], ["O", 0.9134, 0.8046, 0.7513], ["O", 0.3952, 0.1963, 0.9587], ["O", 0.2158, 0.9903, 0.9035], ["N", 0.0259, 0.7019, 0.9146], ["O", 0.7868, 0.8047, 0.6962], ["Al", 0.617, 0.652, 0.6737], ["O", 0.6414, 0.8041, 0.9591], ["O", 0.319, 0.5189, 0.8713], ["O", 0.3196, 0.3337, 0.9106], ["O", 0.8655, 0.1779, 0.6533], ["O", 0.3344, 0.6908, 0.9606], ["O", 0.9933, 0.1956, 0.7008], ["Al", 0.971, 0.9815, 0.7633], ["Hf", 0.9838, 0.8172, 0.6758], ["Al", 0.138, 0.4126, 0.8776], ["O", 0.8072, 0.958, 0.7476], ["Al", 0.1711, 0.4878, 0.7739], ["O", 0.9753, 0.6415, 0.6934], ["Hf", 0.707, 0.6299, 0.8298], ["Al", 0.8188, 0.1865, 0.8291], ["Hf", 0.826, 0.9428, 0.8838], ["Al", 0.9853, 0.3395, 0.6782], ["Al", 0.2621, 0.8749, 0.8833]]}, "definitions": "The barrier for holes is the channel's valence edge less the insulator's, and that for electrons is the insulator's conduction edge less the channel's. By our own rule, the glass's valence edge passes over one filled level for every 20 anions, which in oxides usually puts it 0.2 to 0.7 eV under the highest, and with nitrogen can put it further. Its conduction edge passes over up to as many empty levels that are spread over fewer than ten atoms.", "run_times": ["r²SCAN and HSE06 on the channel's crystal (4 atoms): 11 s on 16 vCPUs (Intel Xeon).", "melt, quench and vibrations of the glass with PET-MAD, 6 runs (118 atoms): 2,426 to 2,753 s each on 4 vCPUs (AMD EPYC).", "r²SCAN relaxation of the glass in the DFT code, 6 runs (118 atoms): 127 to 663 s each on 16 vCPUs (AMD EPYC, Intel Xeon).", "levels of the glass in the DFT code, once with HSE06 and twice with dielectric-dependent PBE0, 6 runs (118 atoms): 351 to 636 s each on 16 vCPUs (AMD EPYC, Intel Xeon).", "melt and quench of the insulator on the channel with PET-MAD, 10 runs (295 atoms): 734 to 1,758 s each on 16 vCPUs (AMD EPYC, Intel Xeon).", "r²SCAN relaxation of the stack in the DFT code, 10 runs (385 atoms): 354 to 720 s each on 16 vCPUs (AMD EPYC, Intel Xeon)."]}